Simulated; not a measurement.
{"formula": "Tl3Mn2CrTe6", "space_group": "C2/m", "property": "relaxed structure and formation energy", "method": {"name": "r²SCAN+rVV10", "program": "our DFT code"}, "notes": ["A learned potential took the relaxation's first steps, and DFT finished it. No distortion of lower symmetry was looked for, except any that an order of spins or orbitals brings, so the crystal may be unstable against one.", "The values with spin–orbit coupling rest on a further run, with no atom moved and the spins started along c. All the others leave it out. In our tests on six compounds, our DFT code and VASP differed by 0.01 eV per atom on average in the coupling's effect on the formation energy.", "The hull is built from a list of measured and predicted phases of these elements, in the same method. Most of those were relaxed by a learned potential and then loosely by DFT, which in a few left the potential's cell as it was.", "In our tests the cohesive energies of 22 transition metals missed by 0.4 eV per atom on average, and a compound carries its elements' errors in proportion.", "Without spin–orbit coupling, which lowers free atoms of Tl, Pb, Bi and Po, the cohesive energy is too high.", "The states at the Fermi level are averaged over about 0.1 eV.", "A label such as Tl1 counts that element's sites, in the structure's order.", "Our list of phases has no other structure of this formula, so none was compared.", "r²SCAN+rVV10 can give a metal moments that are too large, or that the real one lacks, and can choose the wrong order."], "structure": {"cell": {"a": 7.157, "b": 12.39, "c": 7.989, "beta": 107.23}, "sites": [["Tl", "2a", 0, 0, 0], ["Tl", "4g", 0, 0.3338, 0], ["Mn", "4h", 0, 0.1666, 0.5], ["Cr", "2d", 0, 0.5, 0.5], ["Te", "4i", 0.2379, 0, 0.6965], ["Te", "8j", 0.2291, 0.3359, 0.6951]], "relaxed_in": "r²SCAN+rVV10", "before_relaxation": {"source": "a calculated one from the Alexandria database", "space_group": "C2/m", "cell": {"a": 7.137, "b": 12.364, "c": 8.197, "beta": 106.86}, "sites": [["Tl", "2a", 0, 0, 0], ["Tl", "4g", 0, 0.3339, 0], ["Mn", "4h", 0, 0.1667, 0.5], ["Cr", "2d", 0, 0.5, 0.5], ["Te", "4i", 0.2328, 0, 0.6893], ["Te", "8j", 0.2281, 0.3348, 0.688]]}}, "values": {"formation_energy_eV_per_atom": -0.433, "energy_above_hull_meV_per_atom": 2, "cohesive_energy_eV_per_atom": 3.16, "band_gap_eV": 0.0, "states_at_fermi_level_per_eV_per_atom": 0.37, "unenhanced_sommerfeld_coefficient_mJ_per_K2_per_mol_of_atoms": 0.88, "density_g_per_cm3": 7.56, "volume_Å3_per_atom": 28.19, "magnetic_order": "ferromagnetic", "kind_of_order_is_decided_in_this_method": true, "net_moment_μB_per_formula_unit": 11.41, "formation_energy_with_spin_orbit_eV_per_atom": -0.407, "band_gap_with_spin_orbit_eV": 0.0, "states_at_fermi_level_with_spin_orbit_per_eV_per_atom": 0.38, "dimensions_of_bonding": 3, "is_polar": false, "nearest_neighbours_Å": {"Cr–Te": 2.78, "Mn–Te": 2.82, "Tl–Te": 3.31}, "neighbours": {"Tl1": "6 Te (4 at 3.32 and 2 at 3.35 Å) [TlTe₆ octahedron, angles 75 to 105°]", "Tl2": "6 Te (2 at 3.31, 2 at 3.32 and 2 at 3.36 Å) [TlTe₆ octahedron, angles 76 to 104°]", "Mn": "6 Te (2 at 2.82, 2 at 2.83 and 2 at 2.84 Å) [MnTe₆ octahedron, angles 84 to 95°]", "Cr": "6 Te at 2.78 Å [CrTe₆ octahedron, angles 86 to 94°]", "Te1": "1 Cr at 2.78 Å, 2 Mn at 2.84 Å and 3 Tl (2 at 3.31 and 1 at 3.35 Å)", "Te2": "1 Cr at 2.78 Å, 2 Mn at 2.82 and 2.83 Å and 3 Tl (2 at 3.32 and 1 at 3.36 Å)"}, "lowest_mixture_of_other_formulas": [{"formula": "TlMnTe2", "space_group": "R-3m", "share_of_atoms": 0.667, "formation_energy_eV_per_atom": -0.436, "structure_is_from": "Alexandria"}, {"formula": "TlCrTe2", "space_group": "P-3m1", "share_of_atoms": 0.333, "formation_energy_eV_per_atom": -0.432, "structure_is_from": "the Materials Project"}], "energy_above_that_mixture_meV_per_atom": 2}, "notes_on_the_results": {"notes": ["Through its 6 Te, each Tl shares edges with 6 Tl, 4 Mn and 2 Cr, and corners with 4 Mn and 2 Cr. Through its 6 Te, Mn shares edges with 6 Tl, 3 Mn and 3 Cr, and corners with 6 Tl. Through its 6 Te, Cr shares edges with 6 Tl and 6 Mn, and corners with 6 Tl.", "The formation energy is relative to hcp Tl, antiferromagnetic δ-Mn (lower in r²SCAN+rVV10 than its usual form), antiferromagnetic bcc Cr and trigonal Te."], "on_the_method": {"known_error": "On compounds with a large volume per atom in our tests, it missed measured formation enthalpies by 0.06 eV per atom and volumes by 1.7% on average. Its competing phases and elements may have used any of our builds. Put on one zero, their energies agreed within 0.13 meV per atom in nine of ten, but about one magnetic run in fifty ended in another state."}}, "run_times": {"relaxation_and_ground_state": ["The learned potential PET-OMat, first guess at the structure, which DFT may not use (12 atoms): 7 s on 4 vCPUs (Intel Xeon).", "Our DFT code, r²SCAN+rVV10 single point (12 atoms, 30 k-points, spin-polarised): 31 s on 4 vCPUs (Intel Xeon).", "Our DFT code, r²SCAN+rVV10 single point, 17 runs (spin-polarised, light settings): from 10 s (12 atoms, 180 k-points) to 2.8 min (48 atoms, 40 k-points) on 16 vCPUs, summing to 13 min.", "Our DFT code, r²SCAN+rVV10 relaxation, 4 runs (spin-polarised): from 59 s (12 atoms, 108 k-points, 7 steps) to 2.2 min (24 atoms, 64 k-points, 6 steps) on 16 vCPUs (Intel Xeon), summing to 6.3 min.", "Our DFT code, r²SCAN+rVV10 single point with band energies (12 atoms, 294 k-points, bands at 215 k-points, spin-polarised): 48 s on 16 vCPUs (Intel Xeon).", "Our DFT code, r²SCAN+rVV10 single point with density of states (12 atoms, 63 k-points, 504-point k-mesh for the density of states, spin-polarised): 47 s on 16 vCPUs (Intel Xeon).", "Our DFT code, r²SCAN+rVV10+SOC single point with density of states (12 atoms, 63 k-points, 504-point k-mesh for the density of states): 2.0 min on 16 vCPUs (Intel Xeon).", "Together these used 6.2 vCPU-hours."]}}